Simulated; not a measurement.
{"formula": "C6H6ClN3", "space_group": "P2_1/c", "property": "Bader charges", "method": {"name": "r²SCAN+rVV10, with Bader's analysis of the density", "program": "our DFT code", "known_error": "In our tests on over 100 crystals, our DFT code's and VASP's mean charges of an element differed by 0.01 e in the median, and by about 0.3 e at most, in perchlorates, where our DFT code's match a calculation with all the electrons."}, "notes": ["Sites are numbered by element in the order of the structure's list, and are given only where an element's atoms differ by 0.05 e or more.", "A Bader charge is not an oxidation state: in a salt it's usually smaller, and in an alloy it also counts how the atoms share the space.", "Our own script averages the atoms' charges, and gives any maximum of the density on a bond between two like atoms of a non-metal or metalloid to those atoms.", "The remaining notes are on the crystal's structure and ground state.", "In a crystal of molecules, the gap in r²SCAN+rVV10 was typically 35 to 45% narrower than by G₀W₀ in our tests."], "values": {"mean_charges_e": {"C": 0.46, "H": 0.33, "N": -1.33, "Cl": -0.77}, "charges_of_unlike_sites_e": {"C1": 0.0, "C2": 0.54, "C3": 0.03, "C4": 0.13, "C5": 1.12, "C6": 0.95, "H1": 0.15, "H2": 0.52, "H3": 0.18, "H4": 0.12, "H5": 0.49, "H6": 0.51, "N1": -1.37, "N2": -1.31, "N3": -1.3}, "mean_basin_volumes_Å3": {"C": 9.5, "H": 4.1, "N": 17.2, "Cl": 34.4}}, "structure": {"cell": {"a": 3.891, "b": 11.71, "c": 14.81, "beta": 95.76}, "sites": [["C", "4e", 0.0659, 0.1891, 0.0175], ["C", "4e", 0.0937, 0.1415, 0.6105], ["C", "4e", 0.0849, 0.6313, 0.4169], ["C", "4e", 0.1563, 0.1941, 0.5306], ["C", "4e", 0.1531, 0.6885, 0.3364], ["C", "4e", 0.2969, 0.1315, 0.4614], ["H", "4e", 0.1157, 0.1483, 0.9545], ["H", "4e", 0.1184, 0.6581, 0.7681], ["H", "4e", 0.16, 0.0536, 0.6262], ["H", "4e", 0.1595, 0.5426, 0.424], ["H", "4e", 0.3648, 0.6858, 0.2164], ["H", "4e", 0.3946, 0.5575, 0.2794], ["N", "4e", 0.0557, 0.7001, 0.8264], ["N", "4e", 0.3066, 0.6397, 0.2708], ["N", "4e", 0.4052, 0.0805, 0.4035], ["Cl", "4e", 0.4365, 0.6106, 0.6707]], "relaxed_in": "r²SCAN+rVV10", "starting_structure": "a measured one from the Crystallography Open Database"}, "ground_state": {"method": "r²SCAN+rVV10", "program": "our DFT code", "energy_above_hull_meV_per_atom": 217, "magnetic_order": "none"}, "notes_on_the_results": {"notes": ["The remaining notes are on the crystal's structure and ground state.", "Its volume ends 6% smaller than in the measured structure from which it began. The calculation leaves out thermal and zero-point expansion."]}, "run_times": {"this_property": ["Our DFT code, r²SCAN+rVV10 single point with Bader charges (64 atoms, 64 k-points): 44 s on 16 vCPUs (AMD EPYC)."]}}